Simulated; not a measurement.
{"formula": "MgRh3Sn2", "space_group": "Cmmm", "property": "orbital make-up of the electronic states", "method": {"name": "r²SCAN, with Löwdin's projections of the states", "program": "our DFT code", "known_error": "In our tests on 61 crystals, our DFT code and VASP agreed within 0.05 eV on a centre and 1 point on a share nine times in ten, but another choice of orbitals often changes a share by 10 to 60% of itself, and typically moves a centre by 0.1 eV, or by 0.3 for an early metal's d and 0.7 for a metal's p."}, "notes": ["Our DFT code projects the states on free atoms' orbitals, made orthogonal by Löwdin's method, and our own script averages over energy, so counts and shares are approximate.", "A shell's centre is the mean energy of the middle 80% of its filled states, over all its element's atoms, and its marks are the means around their 10% and 90% points. Its count includes its share of the bonds, so a formally empty shell has one too.", "Energies are from the Fermi level, and states are counted down to −12 eV, or −17 for Sn 5s and Sn 5p. A shell may have gaps between its marks, so its centre is a mean and needn't be a level. Weight in a distant band can pull a mark far out, and the centre too.", "Densities of states are of both spins, and are converged to about 5%, except beside narrow peaks and in dips. Those at the Fermi level are averaged over about 0.1 eV, so beside a steep edge they take in its tail.", "The rest of the states lies in shells that aren't named, such as most elements' outer s, or in no orbital, as between the atoms. Most metals' empty p shells aren't projected on, so their neighbours' counts and shares take in part of that weight.", "These states are calculated without spin–orbit coupling, which would split Sn 5p."], "values": {"filled_shells": {"Rh 4d": {"electrons_per_atom": 8.6, "centre_eV": -2.77, "lower_mark_eV": -4.8, "upper_mark_eV": -1.3}, "Sn 5s": {"electrons_per_atom": 1.3, "centre_eV": -8.88, "lower_mark_eV": -10.7, "upper_mark_eV": -4.6}, "Sn 5p": {"electrons_per_atom": 2.7, "centre_eV": -4.5, "lower_mark_eV": -7.4, "upper_mark_eV": -1.6}}, "states_at_the_fermi_level_per_eV_per_atom": 0.3, "mean_states_per_eV_per_atom_in_ranges_from_the_fermi_level": {"−1.5 to 0 eV": 0.44, "−0.3 to 0 eV": 0.3, "0 to 0.3 eV": 0.34, "0 to 1.5 eV": 0.43}, "shares_at_the_fermi_level_percent": {"Rh 4d": 60, "Sn 5p": 21, "Sn 5s": 6, "the rest": 14}, "states_at_the_fermi_level_per_eV_per_atom_of_its_element": {"Rh 4d": 0.36, "Sn 5s": 0.05, "Sn 5p": 0.19}}, "structure": {"cell": {"a": 4.301, "b": 12.975, "c": 3.454}, "sites": [["Mg", "2a", 0, 0, 0], ["Rh", "2c", 0.5, 0, 0.5], ["Rh", "4j", 0, 0.1722, 0.5], ["Sn", "4i", 0, 0.3403, 0]], "relaxed_in": "r²SCAN", "starting_structure": "a calculated one from the Alexandria database"}, "ground_state": {"method": "r²SCAN", "program": "our DFT code", "energy_above_hull_meV_per_atom": 68, "magnetic_order": "none"}, "notes_on_the_results": {"notes": ["Within 1.5 eV of the Fermi level the density of states, per eV and atom and averaged over about 0.1 eV, is highest (1.04) at the lower end of that range. Within 1.5 eV of the Fermi level it is lowest (0.29) at −0.30 eV."]}, "run_times": {"this_property": ["Our DFT code, r²SCAN single point with density of states (6 atoms, 810 k-points, 4,864-point k-mesh for the density of states): 19 s on 16 vCPUs (AMD EPYC)."]}}